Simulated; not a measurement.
{"formula": "IrP2", "space_group": "P2_1/c", "property": "elastic stiffness", "method": {"name": "r²SCAN, from the stresses under strains of about 1% with the atoms relaxed, at 0 K", "program": "dft", "known_error": "In our tests of r²SCAN on semiconductors and insulators without moments, the bulk modulus was typically 6% from the measured one (167 crystals), and the shear modulus 4%, mostly too high (57)."}, "notes": ["The constants are the independent ones, in Voigt's notation, with x along a and y in the plane of a and b.", "The first three moduli are a polycrystal's, as Hill's means of Reuss's and Voigt's bounds, and they give the sound speeds and the Debye temperature. The hydrostatic bulk modulus is a single crystal's, in the limit of zero pressure. The minimum conductivity is Cahill's estimate of what vibrations alone would carry in the same solid fully disordered, at high temperature, and isn't the crystal's.", "An elastically stable crystal can still have unstable vibrations.", "The values leave out spin–orbit coupling."], "structure": {"cell": {"a": 5.77, "b": 5.806, "c": 5.87, "beta": 111.32}, "sites": [["Ir", "4e", 0.2279, 0.0011, 0.2085], ["P", "4e", 0.1654, 0.1235, 0.8119], ["P", "4e", 0.3422, 0.6183, 0.1298]], "relaxed_in": "r²SCAN", "starting_structure": "a calculated one from the Materials Project"}, "values": {"bulk_modulus_GPa": 208, "shear_modulus_GPa": 144, "young_modulus_GPa": 351, "poisson_ratio": 0.22, "elastically_stable": true, "elastic_constants_GPa": {"C11": 401, "C12": 87.5, "C13": 100, "C22": 504, "C23": 86.1, "C33": 434, "C44": 127, "C55": 121, "C66": 144, "C15": 19.1, "C25": -22.2, "C35": -35.5, "C46": -32.1}, "density_g_per_cm3": 9.22, "hydrostatic_bulk_modulus_GPa": 207, "bulk_modulus_bounds_GPa": [207, 210], "shear_modulus_bounds_GPa": [139, 149], "universal_anisotropy_index": 0.4, "bulk_over_shear_modulus": 1.45, "young_moduli_along_x_y_z_GPa": [361, 472, 389], "linear_compressibilities_along_x_y_z_per_TPa": [1.75, 1.42, 1.66], "longitudinal_sound_speed_km_per_s": 6.59, "transverse_sound_speed_km_per_s": 3.95, "mean_sound_speed_km_per_s": 4.37, "debye_temperature_K": 525, "minimum_lattice_thermal_conductivity_W_per_m_K": 1.3}, "measured": ["Measured: density 9.325 g/cm³ (x-ray).", "Measured: density 9.32 g/cm³ (300 K)."], "ground_state": {"method": "r²SCAN", "program": "dft", "energy_above_hull_meV_per_atom": 0, "magnetic_order": "none"}, "notes_on_the_results": {"notes": ["The remaining notes are on the crystal's structure and ground state.", "At its size, the gap in r²SCAN is typically 20 to 40% too narrow, by our tests, and can be under half the real one."]}, "run_times": {"this_property": ["r²SCAN relaxation in a fixed cell for the elastic constants, 8 runs (12 atoms, 280 k-points): from 21 s to 53 s (both of those: 5 steps) on 16 vCPUs, summing to 4.5 min."]}}